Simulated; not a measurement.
{"material": "amorphous Ba₂Y₂O₅ on InP", "family": "amorphous insulators on silicon, germanium and other cubic channels", "design": {"channel": "InP", "host": "Y", "guest": "Ba", "share": 0.5, "nitrogen": 0}, "what": "one cell of amorphous Ba₂Y₂O₅", "formula": "Ba20Y20O50", "method": "Quenched from the melt with the learned potential PET-MAD, which also gave the vibrations, and relaxed with its cell in r²SCAN (our DFT code). The gap with vibrations is from one snapshot, so its difference from the gap at rest is noisy. A gap is at Γ. It passes over one filled level for every 20 anions, and up to as many empty ones that are spread over fewer than ten atoms. The optical permittivity is from r²SCAN in VASP.", "check_against_measurements": {"summary": "This method failed its check, against internal photoemission from one group on 12 channels and photoemission from seven groups on silicon. Between channels, a change in the insulator's conduction edge over the channel's valence edge was 0.68 eV off (root mean square), where 0.5 was allowed and predicting no change gives 0.70. A change of insulator was 0.69 eV off for electrons, against 0.64, and 0.87 for holes, against 0.92. Without silica, both were about twice as far off as predicting no change. Against internal photoemission, the conduction edges of insulators other than silica lay 0.5 eV too low on silicon, on average, and 0.5 eV too high on germanium. Barriers for holes were 0.7 eV too high on average, and Al₂O₃'s and HfO₂'s on silicon 0.9 to 2.3 eV too high. Nine of the alloy channels weren't compared, SiGe among them. The channel's gap, which the barrier for electrons subtracts, is unchecked, as are the density, the permittivity and the bonds.", "properties": {}}, "caveats": ["By our own rule, a cell is partly crystallised if its cations' strongest Bragg peak is over half a perfect crystal's. Glassy ones have 0.15 to 0.4 of it, and some lie between.", "The hybrid's gaps of these glasses can miss those of real films by about 2 eV either way. Silica's is 9.9 eV against a measured 8.9 (Afanas'ev and Stesmans, 2000)."], "quench_ps": 13.8, "partly_crystallised": false, "density_g_cm3": 5.153, "optical_permittivity_zz": 3.671, "gap_ev": {"r2scan": 3.199, "hse06": 4.089, "dielectric_dependent_pbe0": 5.004, "dielectric_dependent_pbe0_with_vibrations": 4.979}, "cations": {"Ba": {"anions_around": 5.3, "median_bond_angstrom": 2.663}, "Y": {"anions_around": 5.45, "median_bond_angstrom": 2.257}}, "largest_force_left_ev_angstrom": 0.122, "structure_from_learned_potential": {"lattice_angstrom": [[11.969, 0.0, 0.0], [0.0, 11.969, 0.0], [0.0, 0.0, 11.969]], "sites_fractional": [["Y", 0.4049, 0.3672, 0.374], ["Ba", 0.3813, 0.5716, 0.6713], ["Y", 0.9118, 0.8711, 0.6887], ["O", 0.7012, 0.7113, 0.0186], ["Y", 0.7221, 0.7534, 0.5663], ["Y", 0.9356, 0.7023, 0.3785], ["O", 0.5869, 0.4884, 0.9342], ["O", 0.1652, 0.5707, 0.7254], ["Ba", 0.8849, 0.5082, 0.6276], ["Y", 0.3296, 0.9, 0.1836], ["Ba", 0.1834, 0.9376, 0.4775], ["Ba", 0.4271, 0.3514, 0.8894], ["O", 0.9387, 0.7272, 0.1815], ["O", 0.7595, 0.485, 0.7889], ["Y", 0.0376, 0.8918, 0.1875], ["Ba", 0.2543, 0.7155, 0.9769], ["O", 0.0092, 0.8787, 0.3722], ["Ba", 0.5368, 0.198, 0.1277], ["O", 0.6417, 0.6087, 0.253], ["O", 0.7685, 0.7888, 0.3906], ["O", 0.8598, 0.4641, 0.0625], ["O", 0.66, 0.5826, 0.5411], ["Ba", 0.0823, 0.4151, 0.8665], ["Y", 0.9927, 0.118, 0.8789], ["O", 0.7033, 0.0177, 0.0038], ["Y", 0.4594, 0.0433, 0.3826], ["Ba", 0.4043, 0.875, 0.6989], ["O", 0.1106, 0.2406, 0.1422], ["O", 0.0252, 0.0098, 0.0199], ["Y", 0.8422, 0.9667, 0.3871], ["O", 0.5769, 0.0009, 0.7775], ["Ba", 0.168, 0.4112, 0.5391], ["Ba", 0.6496, 0.8475, 0.214], ["O", 0.5765, 0.3485, 0.4275], ["Ba", 0.5199, 0.905, 0.963], ["O", 0.4257, 0.7594, 0.1221], ["O", 0.1811, 0.021, 0.2221], ["Ba", 0.8436, 0.8659, 0.9734], ["O", 0.291, 0.745, 0.5698], ["O", 0.4373, 0.0551, 0.5665], ["O", 0.3079, 0.9496, 0.9991], ["O", 0.3746, 0.3539, 0.6755], ["Y", 0.7462, 0.3856, 0.9379], ["Y", 0.6933, 0.496, 0.3866], ["O", 0.1825, 0.779, 0.1638], ["O", 0.7277, 0.288, 0.2258], ["O", 0.9216, 0.72, 0.571], ["O", 0.5644, 0.8386, 0.5651], ["O", 0.8612, 0.2332, 0.9126], ["Y", 0.7073, 0.114, 0.8434], ["O", 0.1599, 0.1796, 0.8641], ["Y", 0.256, 0.3596, 0.1311], ["Ba", 0.6153, 0.3608, 0.6447], ["O", 0.4924, 0.0003, 0.1982], ["O", 0.6472, 0.0552, 0.405], ["O", 0.613, 0.2527, 0.9152], ["O", 0.8485, 0.9465, 0.2034], ["O", 0.3398, 0.2269, 0.0413], ["O", 0.0247, 0.3498, 0.6788], ["Ba", 0.217, 0.6064, 0.2958], ["Y", 0.6568, 0.6421, 0.8511], ["O", 0.8581, 0.5453, 0.3182], ["O", 0.1977, 0.3743, 0.3167], ["Y", 0.1209, 0.6998, 0.6111], ["Ba", 0.5011, 0.5691, 0.1045], ["Ba", 0.9443, 0.3697, 0.2495], ["Ba", 0.851, 0.1351, 0.1277], ["O", 0.8875, 0.147, 0.3678], ["Ba", 0.9272, 0.1913, 0.5854], ["O", 0.8064, 0.363, 0.4846], ["O", 0.248, 0.496, 0.0154], ["O", 0.8012, 0.9457, 0.5693], ["Y", 0.7192, 0.2279, 0.3911], ["O", 0.093, 0.8719, 0.6744], ["O", 0.7079, 0.1761, 0.6553], ["Y", 0.6242, 0.0207, 0.5998], ["O", 0.7767, 0.7589, 0.7587], ["O", 0.4214, 0.3977, 0.2023], ["Y", 0.8041, 0.6113, 0.1469], ["O", 0.486, 0.7084, 0.8221], ["Ba", 0.4643, 0.7164, 0.4226], ["O", 0.3577, 0.1877, 0.3405], ["Ba", 0.2827, 0.1685, 0.6696], ["O", 0.1439, 0.164, 0.497], ["O", 0.8762, 0.0119, 0.7993], ["Y", 0.2068, 0.0994, 0.0325], ["O", 0.362, 0.5277, 0.4469], ["O", 0.3607, 0.8912, 0.3666], ["Y", 0.1765, 0.1815, 0.3184], ["O", 0.0851, 0.6054, 0.4518]]}, "structure_after_r2scan": {"lattice_angstrom": [[11.635, -0.106, 0.319], [-0.106, 11.88, 0.488], [0.319, 0.488, 12.443]], "sites_fractional": [["Y", 0.3949, 0.3556, 0.3466], ["Ba", 0.3956, 0.5324, 0.8396], ["Y", 0.9164, 0.8964, 0.6784], ["O", 0.7142, 0.7238, 0.0273], ["Y", 0.721, 0.7545, 0.5841], ["Y", 0.9459, 0.7135, 0.4162], ["O", 0.5885, 0.5022, 0.9427], ["O", 0.0723, 0.5431, 0.7307], ["Ba", 0.8821, 0.4813, 0.6673], ["Y", 0.3345, 0.8963, 0.1986], ["Ba", 0.1692, 0.9096, 0.4437], ["Ba", 0.4136, 0.1925, 0.8277], ["O", 0.984, 0.7483, 0.0802], ["O", 0.8093, 0.5159, 0.846], ["Y", 0.0269, 0.8958, 0.1801], ["Ba", 0.2127, 0.7399, 0.0192], ["O", 0.9865, 0.8847, 0.3603], ["Ba", 0.5242, 0.1857, 0.1014], ["O", 0.674, 0.6113, 0.2471], ["O", 0.7622, 0.78, 0.4102], ["O", 0.8721, 0.4768, 0.0779], ["O", 0.6785, 0.5728, 0.5575], ["Ba", 0.0224, 0.4647, 0.9245], ["Y", 0.0101, 0.1743, 0.8203], ["O", 0.7086, 0.0306, 0.9853], ["Y", 0.4598, 0.0299, 0.3932], ["Ba", 0.3988, 0.8576, 0.7215], ["O", 0.1035, 0.2438, 0.1217], ["O", 0.0262, 0.0103, 0.0248], ["Y", 0.8214, 0.9741, 0.3733], ["O", 0.5663, 0.0225, 0.7838], ["Ba", 0.2142, 0.435, 0.6064], ["Ba", 0.6397, 0.8285, 0.2277], ["O", 0.5783, 0.3723, 0.3945], ["Ba", 0.5329, 0.8959, 0.9687], ["O", 0.4095, 0.7448, 0.1422], ["O", 0.1827, 0.0224, 0.214], ["Ba", 0.8636, 0.8872, 0.9545], ["O", 0.3058, 0.6716, 0.6613], ["O", 0.4306, 0.0561, 0.5727], ["O", 0.3173, 0.951, 0.0182], ["O", 0.3812, 0.3637, 0.7006], ["Y", 0.7307, 0.3852, 0.9689], ["Y", 0.722, 0.5219, 0.3906], ["O", 0.1728, 0.7868, 0.2142], ["O", 0.7086, 0.2845, 0.1617], ["O", 0.9208, 0.7193, 0.5907], ["O", 0.5625, 0.8437, 0.5859], ["O", 0.8744, 0.2655, 0.9029], ["Y", 0.7163, 0.1329, 0.8315], ["O", 0.1881, 0.1355, 0.8426], ["Y", 0.2572, 0.3621, 0.1028], ["Ba", 0.5789, 0.3639, 0.6064], ["O", 0.4969, 0.997, 0.2167], ["O", 0.6436, 0.0745, 0.411], ["O", 0.6144, 0.2604, 0.9006], ["O", 0.8335, 0.9333, 0.2012], ["O", 0.3326, 0.2317, 0.0142], ["O", 0.0429, 0.2768, 0.6711], ["Ba", 0.2133, 0.5956, 0.2994], ["Y", 0.6836, 0.6564, 0.8735], ["O", 0.9048, 0.5806, 0.3101], ["O", 0.1966, 0.3646, 0.2858], ["Y", 0.1205, 0.6982, 0.6404], ["Ba", 0.5206, 0.5688, 0.1213], ["Ba", 0.9609, 0.3755, 0.2471], ["Ba", 0.8653, 0.1389, 0.1037], ["O", 0.8731, 0.1542, 0.3222], ["Ba", 0.9057, 0.1921, 0.5392], ["O", 0.8155, 0.3634, 0.4207], ["O", 0.2307, 0.5185, 0.0043], ["O", 0.8037, 0.9597, 0.5585], ["Y", 0.7052, 0.2457, 0.3357], ["O", 0.1079, 0.8812, 0.6601], ["O", 0.7003, 0.1924, 0.6484], ["Y", 0.6181, 0.0309, 0.6066], ["O", 0.7793, 0.7892, 0.7611], ["O", 0.4205, 0.3822, 0.1787], ["Y", 0.8402, 0.634, 0.1404], ["O", 0.5048, 0.7219, 0.8512], ["Ba", 0.438, 0.6842, 0.4896], ["O", 0.3481, 0.1725, 0.3534], ["Ba", 0.2236, 0.1207, 0.6245], ["O", 0.1063, 0.12, 0.4627], ["O", 0.8958, 0.0461, 0.7719], ["Y", 0.1959, 0.0938, 0.0256], ["O", 0.3478, 0.5006, 0.4329], ["O", 0.372, 0.8662, 0.383], ["Y", 0.1674, 0.1744, 0.3012], ["O", 0.1257, 0.6744, 0.4692]]}, "run_times": ["r²SCAN and HSE06 on the channel's crystal in our DFT code (8 atoms): 28 s on 16 vCPUs (AMD EPYC).", "melt, quench and vibrations of the glass with PET-MAD, 6 runs (90 atoms): 1,698 to 1,797 s each on 4 vCPUs (AMD EPYC).", "r²SCAN relaxation of the glass in our DFT code, 6 runs (90 atoms): 256 to 792 s each on 16 vCPUs (AMD EPYC, Intel Xeon).", "levels of the glass in our DFT code, once with HSE06 and twice with dielectric-dependent PBE0, 6 runs (90 atoms): 210 to 489 s each on 16 vCPUs (AMD EPYC).", "melt and quench of the insulator on the channel with PET-MAD, 10 runs (226 atoms): 480 to 1,167 s each on 16 vCPUs (AMD EPYC, Intel Xeon).", "r²SCAN relaxation of the stack in our DFT code, 10 runs (226 atoms): 223 to 738 s each on 16 vCPUs (AMD EPYC, Intel Xeon)."]}